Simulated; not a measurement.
{"material": "amorphous Al₀.₅Ba₀.₅O₀.₇₆N₀.₃₃ on GaN", "family": "amorphous insulators on GaN and silicon carbide", "design": {"channel": "GaN", "host": "Ba", "guest": "Al", "share": 0.5, "nitrogen": 0.3}, "what": "one cell of amorphous Al₀.₅Ba₀.₅O₀.₇₆N₀.₃₃", "formula": "Al26Ba26N18O38", "method": "Quenched from the melt with the learned potential PET-MAD, which also gave the vibrations, and relaxed with its cell in r²SCAN (our DFT code). The gap with vibrations is from one snapshot, so its difference from the gap at rest is noisy. A gap is at Γ. It passes over one filled level for every 20 anions, and up to as many empty ones that are spread over fewer than ten atoms. The optical permittivity is from r²SCAN in VASP.", "check_against_measurements": {"summary": "Barriers for holes were compared with 18 photoemission values from three groups, mostly of simple oxides on GaN. A change of insulator within one group's values was 0.63 eV off, against 1.03 eV for predicting no change, but among the metal oxides alone it was hardly better than predicting no change. Barriers for electrons failed the same check (1.6 eV off, no better than no change), and oxynitrides, the interface's own dipole and the other properties are unchecked.", "properties": {"barrier for holes": {"bar": "missed, with an error in a change of 0.63 eV, where 0.5 was allowed and predicting no change gives 1.03", "least_change_taken_as_resolved": "0.65 eV"}}, "failed": {"barrier for electrons": "an error in a change of 1.63 eV, against a bar of 0.50 and 1.60 for predicting no change"}}, "known_limit": "Against 12 measured cases on GaN and SiC, ten of this method's conduction edges were within about 0.8 eV, as often high as low. MgO's was about 3 eV too low, and that of an oxide of Al and Ti 1.5 eV too high. So a change in the barrier for electrons between insulators was no better than predicting none.", "caveats": ["By our own rule, a cell is partly crystallised if its cations' strongest Bragg peak is over half a perfect crystal's. Glassy ones have 0.15 to 0.4 of it, and some lie between.", "The hybrid's gaps of these glasses can miss those of real films by about 2 eV either way. Silica's is 9.9 eV against a measured 8.9 (Afanas'ev and Stesmans, 2000), and MgO's barriers on GaN are 2.3 eV for holes and 0.1 for electrons, against a measured 1.2 and 2.8 (Supardan and colleagues, 2019)."], "quench_ps": 13.8, "partly_crystallised": false, "gap_ev": {"r2scan": 2.08, "hse06": 2.838, "dielectric_dependent_pbe0": 3.737, "dielectric_dependent_pbe0_with_vibrations": 3.584}, "cations": {"Al": {"anions_around": 3.923, "median_bond_angstrom": 1.822}, "Ba": {"anions_around": 5.5, "median_bond_angstrom": 2.761}}, "largest_force_left_ev_angstrom": 0.043, "structure_from_learned_potential": {"lattice_angstrom": [[12.516, 0.0, 0.0], [0.0, 12.516, 0.0], [0.0, 0.0, 12.516]], "sites_fractional": [["Al", 0.574, 0.6565, 0.3403], ["O", 0.6397, 0.5578, 0.2724], ["O", 0.8692, 0.6906, 0.0421], ["Al", 0.8871, 0.3157, 0.9947], ["Ba", 0.399, 0.1191, 0.2884], ["O", 0.1106, 0.8115, 0.3116], ["N", 0.5368, 0.8919, 0.5121], ["Ba", 0.0812, 0.2811, 0.4915], ["O", 0.176, 0.0242, 0.3846], ["O", 0.6804, 0.8607, 0.0064], ["N", 0.1111, 0.3529, 0.289], ["O", 0.1209, 0.1554, 0.8427], ["O", 0.6084, 0.7947, 0.3126], ["N", 0.3624, 0.8598, 0.3143], ["Ba", 0.9912, 0.8377, 0.1307], ["Al", 0.5319, 0.0407, 0.5343], ["Ba", 0.0979, 0.6081, 0.3182], ["Ba", 0.5099, 0.9639, 0.0102], ["Al", 0.6399, 0.8103, 0.4577], ["Al", 0.0113, 0.2294, 0.7703], ["O", 0.2553, 0.4088, 0.0991], ["Al", 0.1852, 0.4361, 0.6654], ["Al", 0.5884, 0.4104, 0.6655], ["Ba", 0.4344, 0.4648, 0.1974], ["Ba", 0.8009, 0.0441, 0.9851], ["Ba", 0.3857, 0.2427, 0.5696], ["O", 0.784, 0.7645, 0.8137], ["Al", 0.2043, 0.3175, 0.1903], ["N", 0.0467, 0.528, 0.1237], ["O", 0.8875, 0.3887, 0.2773], ["N", 0.939, 0.8648, 0.6509], ["N", 0.1985, 0.1075, 0.6161], ["Al", 0.2137, 0.1924, 0.7339], ["Al", 0.5003, 0.8701, 0.2499], ["O", 0.1398, 0.553, 0.7183], ["Ba", 0.6891, 0.4476, 0.8973], ["N", 0.2611, 0.8702, 0.514], ["N", 0.2249, 0.5643, 0.9405], ["N", 0.9876, 0.6178, 0.8844], ["Ba", 0.6071, 0.6766, 0.6897], ["Al", 0.5947, 0.2726, 0.4207], ["N", 0.2652, 0.6384, 0.1754], ["Al", 0.1958, 0.548, 0.0849], ["Al", 0.855, 0.2929, 0.3807], ["Al", 0.8751, 0.7771, 0.5535], ["Ba", 0.9917, 0.0236, 0.5303], ["O", 0.5803, 0.356, 0.5358], ["Al", 0.1328, 0.6284, 0.846], ["N", 0.3546, 0.2141, 0.7887], ["O", 0.8892, 0.9962, 0.1751], ["Ba", 0.763, 0.2104, 0.6589], ["Al", 0.3992, 0.896, 0.4583], ["Al", 0.8556, 0.8894, 0.7707], ["O", 0.7165, 0.2865, 0.3555], ["Al", 0.2144, 0.8831, 0.3672], ["O", 0.7591, 0.9958, 0.769], ["O", 0.7764, 0.2446, 0.039], ["Ba", 0.3761, 0.9305, 0.7224], ["Ba", 0.4204, 0.5153, 0.4943], ["O", 0.3087, 0.9453, 0.922], ["N", 0.3914, 0.0508, 0.4818], ["O", 0.6129, 0.668, 0.4759], ["O", 0.8818, 0.3492, 0.5067], ["O", 0.2505, 0.43, 0.5463], ["N", 0.9263, 0.6467, 0.5279], ["O", 0.603, 0.1352, 0.455], ["N", 0.1263, 0.3172, 0.7113], ["O", 0.4834, 0.5026, 0.6851], ["O", 0.5748, 0.1009, 0.8783], ["Ba", 0.741, 0.0309, 0.3118], ["Ba", 0.3379, 0.7411, 0.9616], ["N", 0.544, 0.0856, 0.6731], ["Ba", 0.1203, 0.7301, 0.6034], ["Ba", 0.6999, 0.371, 0.1706], ["Ba", 0.7806, 0.5217, 0.4476], ["O", 0.5724, 0.3082, 0.7625], ["O", 0.7096, 0.4771, 0.685], ["Ba", 0.6682, 0.6777, 0.0989], ["Ba", 0.9185, 0.501, 0.7054], ["O", 0.5369, 0.4467, 0.0324], ["O", 0.5485, 0.9949, 0.2165], ["O", 0.852, 0.4573, 0.0239], ["O", 0.999, 0.2982, 0.0875], ["O", 0.9117, 0.1639, 0.3791], ["O", 0.4816, 0.3075, 0.3443], ["O", 0.6155, 0.6589, 0.9017], ["Al", 0.6578, 0.7945, 0.885], ["Al", 0.25, 0.0252, 0.5119], ["O", 0.4642, 0.7782, 0.1459], ["N", 0.5593, 0.8681, 0.8055], ["Ba", 0.4046, 0.4387, 0.8792], ["N", 0.9371, 0.8833, 0.9017], ["Al", 0.9009, 0.7396, 0.9066], ["O", 0.4364, 0.6392, 0.3284], ["Al", 0.3608, 0.7231, 0.2377], ["Al", 0.945, 0.5675, 0.022], ["Ba", 0.2789, 0.1281, 0.9712], ["Al", 0.0039, 0.3977, 0.1942], ["N", 0.921, 0.3073, 0.8529], ["O", 0.2466, 0.1896, 0.1657], ["O", 0.7735, 0.8419, 0.4779], ["O", 0.1861, 0.7529, 0.8028], ["Al", 0.5037, 0.1819, 0.782], ["Ba", 0.1044, 0.9406, 0.8076], ["O", 0.9529, 0.1557, 0.668], ["Ba", 0.1182, 0.376, 0.9286], ["Al", 0.6165, 0.0003, 0.7729], ["Ba", 0.0388, 0.1236, 0.2278]]}, "structure_after_r2scan": {"lattice_angstrom": [[12.364, 0.314, -0.031], [0.314, 12.177, 0.13], [-0.031, 0.13, 12.829]], "sites_fractional": [["Al", 0.5823, 0.6469, 0.3357], ["O", 0.658, 0.5501, 0.2707], ["O", 0.8597, 0.6951, 0.0406], ["Al", 0.9147, 0.3159, 0.0072], ["Ba", 0.3802, 0.1264, 0.2881], ["O", 0.1158, 0.8038, 0.3332], ["N", 0.5419, 0.8824, 0.5206], ["Ba", 0.0862, 0.2903, 0.474], ["O", 0.1749, 0.0307, 0.3903], ["O", 0.6694, 0.8501, 0.9981], ["N", 0.1286, 0.3666, 0.2851], ["O", 0.128, 0.1713, 0.8372], ["O", 0.6075, 0.7923, 0.3127], ["N", 0.3632, 0.8573, 0.3219], ["Ba", 0.0082, 0.7995, 0.1557], ["Al", 0.534, 0.036, 0.5385], ["Ba", 0.1263, 0.587, 0.3471], ["Ba", 0.5049, 0.9673, 0.0128], ["Al", 0.6416, 0.801, 0.4525], ["Al", 0.0061, 0.2398, 0.7741], ["O", 0.2519, 0.4076, 0.0889], ["Al", 0.1712, 0.4496, 0.6558], ["Al", 0.5912, 0.4154, 0.6617], ["Ba", 0.4268, 0.4534, 0.1915], ["Ba", 0.7998, 0.0254, 0.9895], ["Ba", 0.3859, 0.2433, 0.5634], ["O", 0.7789, 0.7575, 0.812], ["Al", 0.1807, 0.3125, 0.1641], ["N", 0.0426, 0.5484, 0.1371], ["O", 0.8955, 0.3718, 0.2801], ["N", 0.9292, 0.8611, 0.6431], ["N", 0.2044, 0.1182, 0.6142], ["Al", 0.2101, 0.2092, 0.7258], ["Al", 0.496, 0.8719, 0.2509], ["O", 0.151, 0.5561, 0.7386], ["Ba", 0.7028, 0.4404, 0.8912], ["N", 0.2662, 0.873, 0.5199], ["N", 0.2259, 0.586, 0.9531], ["N", 0.9908, 0.6215, 0.8939], ["Ba", 0.596, 0.6861, 0.6789], ["Al", 0.5966, 0.2674, 0.4251], ["N", 0.2669, 0.6388, 0.181], ["Al", 0.1928, 0.5558, 0.0913], ["Al", 0.85, 0.2713, 0.3751], ["Al", 0.8798, 0.77, 0.5448], ["Ba", 0.989, 0.0353, 0.5376], ["O", 0.5904, 0.3539, 0.5377], ["Al", 0.1347, 0.6462, 0.8536], ["N", 0.348, 0.2438, 0.779], ["O", 0.8897, 0.9665, 0.1726], ["Ba", 0.7533, 0.1958, 0.6527], ["Al", 0.404, 0.8948, 0.4621], ["Al", 0.8464, 0.8862, 0.7618], ["O", 0.7104, 0.2814, 0.3484], ["Al", 0.2157, 0.884, 0.3778], ["O", 0.744, 0.995, 0.7606], ["O", 0.8343, 0.2216, 0.0685], ["Ba", 0.3602, 0.9334, 0.7264], ["Ba", 0.4206, 0.507, 0.4836], ["O", 0.3029, 0.9538, 0.925], ["N", 0.3949, 0.0515, 0.4782], ["O", 0.6168, 0.6562, 0.4697], ["O", 0.8784, 0.315, 0.5006], ["O", 0.2242, 0.4689, 0.5341], ["N", 0.9391, 0.6337, 0.5303], ["O", 0.6159, 0.1277, 0.4675], ["N", 0.1074, 0.3296, 0.6948], ["O", 0.4803, 0.511, 0.672], ["O", 0.5586, 0.1051, 0.8752], ["Ba", 0.7442, 0.0082, 0.309], ["Ba", 0.3443, 0.7493, 0.969], ["N", 0.5297, 0.0914, 0.6721], ["Ba", 0.1292, 0.7312, 0.6065], ["Ba", 0.7099, 0.3624, 0.1658], ["Ba", 0.7888, 0.5078, 0.453], ["O", 0.5773, 0.3131, 0.7613], ["O", 0.7116, 0.4807, 0.6842], ["Ba", 0.6625, 0.6647, 0.0934], ["Ba", 0.9153, 0.5245, 0.7187], ["O", 0.5468, 0.4379, 0.0322], ["O", 0.5384, 1.0, 0.2156], ["O", 0.8582, 0.4555, 0.0381], ["O", 0.0388, 0.3155, 0.093], ["O", 0.9034, 0.1365, 0.3665], ["O", 0.4726, 0.3076, 0.3624], ["O", 0.6037, 0.6483, 0.8947], ["Al", 0.6479, 0.7854, 0.8794], ["Al", 0.2522, 0.0311, 0.5122], ["O", 0.4612, 0.7808, 0.1499], ["N", 0.5466, 0.8675, 0.804], ["Ba", 0.4148, 0.4612, 0.873], ["N", 0.9258, 0.8874, 0.889], ["Al", 0.8944, 0.7445, 0.9106], ["O", 0.4447, 0.6277, 0.3211], ["Al", 0.3617, 0.7225, 0.2407], ["Al", 0.944, 0.5714, 0.0285], ["Ba", 0.286, 0.145, 0.965], ["Al", 0.008, 0.4131, 0.2041], ["N", 0.9291, 0.324, 0.8659], ["O", 0.2312, 0.1782, 0.1521], ["O", 0.7773, 0.8304, 0.4619], ["O", 0.1849, 0.7678, 0.7982], ["Al", 0.4953, 0.1943, 0.7769], ["Ba", 0.0907, 0.9593, 0.8101], ["O", 0.9477, 0.1412, 0.699], ["Ba", 0.1317, 0.3976, 0.9089], ["Al", 0.6016, 0.0014, 0.7733], ["Ba", 0.0188, 0.1163, 0.2078]]}, "run_times": ["r²SCAN and HSE06 on the channel's crystal in our DFT code (4 atoms): 11 s on 16 vCPUs (Intel Xeon).", "melt, quench and vibrations of the glass with PET-MAD, 6 runs (108 atoms): 1,152 to 2,392 s each on 4 vCPUs (AMD EPYC, Intel Xeon).", "r²SCAN relaxation of the glass in our DFT code, 6 runs (108 atoms): 239 to 1,113 s each on 16 vCPUs (AMD EPYC, Intel Xeon).", "levels of the glass in our DFT code, once with HSE06 and twice with dielectric-dependent PBE0, 6 runs (108 atoms): 240 to 511 s each on 16 vCPUs (AMD EPYC, Intel Xeon).", "melt and quench of the insulator on the channel with PET-MAD, 10 runs (293 atoms): 1,005 to 2,079 s each on 16 vCPUs (AMD EPYC, Intel Xeon).", "r²SCAN relaxation of the stack in our DFT code, 10 runs (383 atoms): 418 to 1,424 s each on 16 vCPUs (AMD EPYC, Intel Xeon)."]}